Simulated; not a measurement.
{"material": "amorphous B₀.₉Dy₀.₁O₁.₅ on 4H-SiC", "family": "amorphous insulators on GaN and silicon carbide", "design": {"channel": "4H-SiC", "host": "B", "guest": "Dy", "share": 0.1, "nitrogen": 0}, "what": "one cell of amorphous B₀.₉Dy₀.₁O₁.₅", "formula": "Dy5B45O75", "method": "Quenched from the melt with the learned potential PET-MAD, which also gave the vibrations, and relaxed with its cell in r²SCAN (our DFT code). The gap with vibrations is from one snapshot, so its difference from the gap at rest is noisy. A gap is at Γ. It passes over one filled level for every 20 anions, and up to as many empty ones that are spread over fewer than ten atoms. The optical permittivity is from r²SCAN in VASP.", "check_against_measurements": {"summary": "Barriers for holes were compared with 18 photoemission values from three groups, mostly of simple oxides on GaN. A change of insulator within one group's values was 0.63 eV off, against 1.03 eV for predicting no change, but among the metal oxides alone it was hardly better than predicting no change. Barriers for electrons failed the same check (1.6 eV off, no better than no change), and oxynitrides, the interface's own dipole and the other properties are unchecked.", "properties": {"barrier for holes": {"bar": "missed, with an error in a change of 0.63 eV, where 0.5 was allowed and predicting no change gives 1.03", "least_change_taken_as_resolved": "0.65 eV"}}, "failed": {"barrier for electrons": "an error in a change of 1.63 eV, against a bar of 0.50 and 1.60 for predicting no change"}}, "known_limit": "Against 12 measured cases on GaN and SiC, ten of this method's conduction edges were within about 0.8 eV, as often high as low. MgO's was about 3 eV too low, and that of an oxide of Al and Ti 1.5 eV too high. So a change in the barrier for electrons between insulators was no better than predicting none. Where our DFT code holds a lanthanide's 4f shell in the core, it uses pslibrary's PAW files with an added f projector. That projector was set by agreement with VASP, so a repeat in VASP isn't wholly independent.", "caveats": ["The learned potential treated Dy as Y. DFT has Dy with its 4f shell in the core, so the edges leave out any 4f levels.", "By our own rule, a cell is partly crystallised if its cations' strongest Bragg peak is over half a perfect crystal's. Glassy ones have 0.15 to 0.4 of it, and some lie between.", "The hybrid's gaps of these glasses can miss those of real films by about 2 eV either way. Silica's is 9.9 eV against a measured 8.9 (Afanas'ev and Stesmans, 2000), and MgO's barriers on GaN are 2.3 eV for holes and 0.1 for electrons, against a measured 1.2 and 2.8 (Supardan and colleagues, 2019)."], "quench_ps": 13.8, "partly_crystallised": false, "density_g_cm3": 2.409, "optical_permittivity_zz": 2.215, "gap_ev": {"r2scan": 5.611, "hse06": 6.676, "dielectric_dependent_pbe0": 9.36, "dielectric_dependent_pbe0_with_vibrations": 9.095}, "cations": {"B": {"anions_around": 2.956, "median_bond_angstrom": 1.368}, "Dy": {"anions_around": 6.8, "median_bond_angstrom": 2.337}}, "largest_force_left_ev_angstrom": 0.047, "structure_from_learned_potential": {"lattice_angstrom": [[12.239, 0.0, 0.0], [0.0, 12.239, 0.0], [0.0, 0.0, 12.239]], "sites_fractional": [["Dy", 0.4533, 0.8535, 0.7447], ["O", 0.8221, 0.5363, 0.7566], ["O", 0.7598, 0.4018, 0.3966], ["O", 0.0392, 0.8864, 0.0172], ["O", 0.7622, 0.7634, 0.1864], ["O", 0.271, 0.0276, 0.1296], ["O", 0.8327, 0.023, 0.8143], ["B", 0.1544, 0.7267, 0.6658], ["O", 0.3711, 0.9271, 0.2553], ["O", 0.0326, 0.1504, 0.3925], ["O", 0.6065, 0.58, 0.0431], ["O", 0.9049, 0.0668, 0.5295], ["O", 0.3059, 0.6567, 0.0667], ["O", 0.8973, 0.0308, 0.2123], ["B", 0.5064, 0.1868, 0.5226], ["O", 0.5579, 0.0456, 0.1301], ["B", 0.0683, 0.677, 0.4892], ["B", 0.5321, 0.1506, 0.1003], ["Dy", 0.7901, 0.9883, 0.6448], ["B", 0.5272, 0.6168, 0.115], ["O", 0.7877, 0.2014, 0.8987], ["B", 0.767, 0.3507, 0.2896], ["B", 0.4561, 0.5677, 0.3035], ["B", 0.3827, 0.1445, 0.6683], ["B", 0.1447, 0.5058, 0.4564], ["Dy", 0.7626, 0.3525, 0.7734], ["B", 0.1055, 0.9387, 0.9401], ["O", 0.616, 0.736, 0.3016], ["O", 0.5998, 0.3902, 0.7326], ["B", 0.6498, 0.8209, 0.8959], ["B", 0.2236, 0.6201, 0.0023], ["B", 0.9698, 0.807, 0.9854], ["O", 0.1056, 0.8981, 0.8348], ["O", 0.1144, 0.1383, 0.115], ["B", 0.9892, 0.3106, 0.9677], ["Dy", 0.9833, 0.1812, 0.2193], ["B", 0.6118, 0.3334, 0.1505], ["O", 0.4126, 0.2083, 0.5813], ["O", 0.0982, 0.4264, 0.5211], ["O", 0.9847, 0.7506, 0.4871], ["B", 0.8363, 0.0178, 0.1245], ["O", 0.4283, 0.4788, 0.3642], ["B", 0.6447, 0.4765, 0.0154], ["O", 0.3963, 0.8574, 0.582], ["B", 0.437, 0.2209, 0.9193], ["O", 0.1672, 0.0237, 0.9662], ["B", 0.8236, 0.8156, 0.1115], ["O", 0.3917, 0.4485, 0.551], ["O", 0.9232, 0.2436, 0.031], ["O", 0.6102, 0.9557, 0.6692], ["B", 0.3844, 0.0093, 0.3296], ["B", 0.7953, 0.1255, 0.8086], ["O", 0.4494, 0.0579, 0.6995], ["B", 0.5134, 0.1453, 0.3406], ["B", 0.3552, 0.4764, 0.4489], ["O", 0.8088, 0.3742, 0.5933], ["O", 0.7637, 0.174, 0.714], ["O", 0.9655, 0.77, 0.8787], ["O", 0.4835, 0.7194, 0.0961], ["B", 0.834, 0.1815, 0.9987], ["O", 0.4757, 0.1663, 0.0075], ["O", 0.6529, 0.9157, 0.2343], ["B", 0.375, 0.7442, 0.0772], ["B", 0.7869, 0.3849, 0.4952], ["O", 0.5917, 0.385, 0.0545], ["O", 0.8381, 0.8265, 0.5962], ["O", 0.9863, 0.5424, 0.967], ["O", 0.0576, 0.3332, 0.682], ["B", 0.6746, 0.8082, 0.242], ["B", 0.2578, 0.2123, 0.8177], ["O", 0.8874, 0.6363, 0.6023], ["O", 0.6989, 0.6001, 0.6193], ["O", 0.0561, 0.7595, 0.7101], ["O", 0.1546, 0.6873, 0.5624], ["O", 0.9004, 0.7521, 0.0557], ["B", 0.3266, 0.9348, 0.1521], ["O", 0.8532, 0.2938, 0.2638], ["O", 0.326, 0.2201, 0.9046], ["B", 0.1333, 0.3879, 0.6192], ["O", 0.3818, 0.9847, 0.4383], ["B", 0.2716, 0.7238, 0.8365], ["O", 0.2335, 0.4082, 0.6623], ["O", 0.9752, 0.3124, 0.854], ["B", 0.1822, 0.0663, 0.0729], ["O", 0.1521, 0.2456, 0.8329], ["O", 0.7271, 0.7529, 0.8978], ["O", 0.5083, 0.2683, 0.848], ["B", 0.3444, 0.4156, 0.647], ["O", 0.3329, 0.8477, 0.0836], ["B", 0.0436, 0.8102, 0.807], ["O", 0.5826, 0.117, 0.5671], ["O", 0.1679, 0.5314, 0.0393], ["B", 0.0708, 0.4868, 0.0058], ["O", 0.4032, 0.3878, 0.7371], ["O", 0.4443, 0.6686, 0.3524], ["B", 0.8089, 0.5896, 0.6622], ["O", 0.7925, 0.1071, 0.0667], ["O", 0.5395, 0.6946, 0.7073], ["O", 0.8106, 0.9193, 0.0768], ["O", 0.2484, 0.7281, 0.7242], ["O", 0.4971, 0.5522, 0.2008], ["O", 0.5209, 0.2255, 0.4198], ["O", 0.5059, 0.8393, 0.4211], ["O", 0.5653, 0.2335, 0.1694], ["B", 0.616, 0.6452, 0.6644], ["B", 0.5511, 0.0432, 0.6458], ["O", 0.679, 0.3785, 0.2271], ["B", 0.0664, 0.2968, 0.7866], ["B", 0.8997, 0.7438, 0.5622], ["O", 0.2876, 0.1659, 0.7203], ["B", 0.6025, 0.0135, 0.2277], ["O", 0.7305, 0.4663, 0.9466], ["O", 0.4122, 0.115, 0.3009], ["O", 0.6016, 0.0792, 0.3188], ["B", 0.9694, 0.108, 0.4616], ["O", 0.571, 0.8846, 0.8849], ["O", 0.3605, 0.7737, 0.8713], ["Dy", 0.8369, 0.6111, 0.9218], ["B", 0.5197, 0.7506, 0.3585], ["B", 0.4233, 0.8881, 0.4831], ["O", 0.2497, 0.5027, 0.423], ["O", 0.0765, 0.5887, 0.4215], ["B", 0.5053, 0.3518, 0.7693], ["O", 0.2002, 0.663, 0.9003], ["O", 0.0621, 0.3733, 0.0206]]}, "structure_after_r2scan": {"lattice_angstrom": [[12.107, 0.532, 0.093], [0.532, 11.775, -0.057], [0.093, -0.057, 12.109]], "sites_fractional": [["Dy", 0.4458, 0.8044, 0.7493], ["O", 0.8279, 0.566, 0.7651], ["O", 0.7487, 0.4181, 0.4152], ["O", 0.0325, 0.9102, 0.0263], ["O", 0.7514, 0.7581, 0.1867], ["O", 0.2461, 0.0072, 0.1506], ["O", 0.8054, 0.0188, 0.7772], ["B", 0.1716, 0.7082, 0.6809], ["O", 0.3574, 0.8823, 0.2525], ["O", 0.9894, 0.214, 0.4017], ["O", 0.647, 0.565, 0.0449], ["O", 0.8565, 0.0937, 0.4971], ["O", 0.3025, 0.6399, 0.0784], ["O", 0.8944, 0.1112, 0.2168], ["B", 0.479, 0.1579, 0.5235], ["O", 0.5796, 0.0499, 0.0979], ["B", 0.0923, 0.6747, 0.4979], ["B", 0.5515, 0.1618, 0.0721], ["Dy", 0.7516, 0.9979, 0.6108], ["B", 0.5408, 0.5969, 0.0928], ["O", 0.8159, 0.1969, 0.88], ["B", 0.755, 0.3829, 0.2995], ["B", 0.4455, 0.5282, 0.2636], ["B", 0.3675, 0.1413, 0.6866], ["B", 0.1459, 0.4846, 0.4459], ["Dy", 0.7987, 0.3673, 0.7741], ["B", 0.1083, 0.9504, 0.9512], ["O", 0.5967, 0.7021, 0.2785], ["O", 0.6256, 0.4577, 0.7122], ["B", 0.6123, 0.8464, 0.92], ["B", 0.2179, 0.599, 0.0264], ["B", 0.9625, 0.8338, 0.9928], ["O", 0.1206, 0.8957, 0.8494], ["O", 0.1289, 0.1736, 0.1255], ["B", 0.975, 0.327, 0.9884], ["Dy", 0.9908, 0.2509, 0.2192], ["B", 0.6189, 0.3247, 0.1647], ["O", 0.3927, 0.199, 0.5923], ["O", 0.0965, 0.432, 0.532], ["O", 0.0092, 0.7589, 0.4981], ["B", 0.8492, 0.0457, 0.1458], ["O", 0.407, 0.433, 0.3072], ["B", 0.6961, 0.4553, 0.0221], ["O", 0.3791, 0.8326, 0.5903], ["B", 0.4857, 0.2699, 0.8977], ["O", 0.1627, 0.04, 0.9759], ["B", 0.8173, 0.8345, 0.1431], ["O", 0.3903, 0.4317, 0.5042], ["O", 0.9174, 0.243, 0.0327], ["O", 0.5889, 0.9144, 0.6725], ["B", 0.3798, 0.9676, 0.3236], ["B", 0.7858, 0.1311, 0.7858], ["O", 0.4252, 0.0388, 0.7089], ["B", 0.5041, 0.1155, 0.332], ["B", 0.3431, 0.4317, 0.4009], ["O", 0.8464, 0.3877, 0.595], ["O", 0.7458, 0.2016, 0.7048], ["O", 0.9642, 0.791, 0.8861], ["O", 0.4874, 0.6939, 0.0578], ["B", 0.8516, 0.1679, 0.9831], ["O", 0.5338, 0.1888, 0.9643], ["O", 0.5949, 0.8922, 0.2167], ["B", 0.3712, 0.7238, 0.0335], ["B", 0.8012, 0.4037, 0.5044], ["O", 0.666, 0.3589, 0.0685], ["O", 0.8373, 0.843, 0.571], ["O", 0.9758, 0.5737, 0.9933], ["O", 0.0744, 0.3631, 0.708], ["B", 0.6471, 0.7871, 0.2299], ["B", 0.2827, 0.2664, 0.8394], ["O", 0.8959, 0.6468, 0.5998], ["O", 0.7075, 0.6065, 0.6172], ["O", 0.0727, 0.7524, 0.7256], ["O", 0.1761, 0.6674, 0.5761], ["O", 0.8886, 0.7883, 0.0612], ["B", 0.3112, 0.9063, 0.1502], ["O", 0.849, 0.3789, 0.2454], ["O", 0.3735, 0.2919, 0.8951], ["B", 0.1443, 0.4009, 0.628], ["O", 0.3755, 0.9525, 0.4353], ["B", 0.2741, 0.6798, 0.8582], ["O", 0.2526, 0.4119, 0.6523], ["O", 0.9857, 0.3388, 0.8743], ["B", 0.178, 0.077, 0.0867], ["O", 0.1817, 0.3187, 0.8722], ["O", 0.7056, 0.794, 0.9366], ["O", 0.5539, 0.3305, 0.8319], ["B", 0.358, 0.4192, 0.6113], ["O", 0.3269, 0.8375, 0.0619], ["B", 0.0531, 0.8139, 0.8195], ["O", 0.5575, 0.0776, 0.5664], ["O", 0.1515, 0.5275, 0.0777], ["B", 0.0494, 0.504, 0.0424], ["O", 0.4361, 0.4156, 0.6929], ["O", 0.4301, 0.6256, 0.327], ["B", 0.812, 0.6087, 0.6608], ["O", 0.8244, 0.0741, 0.0355], ["O", 0.5419, 0.6476, 0.7264], ["O", 0.8122, 0.9427, 0.1784], ["O", 0.2661, 0.6978, 0.7447], ["O", 0.5014, 0.5193, 0.1643], ["O", 0.4873, 0.192, 0.4187], ["O", 0.4888, 0.7805, 0.4292], ["O", 0.5453, 0.2436, 0.1546], ["B", 0.6212, 0.5774, 0.6836], ["B", 0.5233, 0.0059, 0.6508], ["O", 0.653, 0.3548, 0.2665], ["B", 0.0864, 0.34, 0.8167], ["B", 0.9101, 0.7533, 0.5561], ["O", 0.2869, 0.1871, 0.7563], ["B", 0.5975, 0.0054, 0.2013], ["O", 0.7759, 0.4509, 0.9426], ["O", 0.415, 0.0687, 0.286], ["O", 0.6065, 0.0756, 0.2937], ["B", 0.9237, 0.151, 0.4475], ["O", 0.5191, 0.8916, 0.8942], ["O", 0.3634, 0.72, 0.9047], ["Dy", 0.8195, 0.6358, 0.9347], ["B", 0.5018, 0.707, 0.3439], ["B", 0.4098, 0.8505, 0.4876], ["O", 0.2317, 0.4296, 0.3881], ["O", 0.1035, 0.5912, 0.4181], ["B", 0.5333, 0.4027, 0.7439], ["O", 0.1972, 0.625, 0.9145], ["O", 0.0227, 0.3905, 0.0643]]}, "run_times": ["r²SCAN and HSE06 on the channel's crystal in our DFT code (8 atoms): 8 s on 16 vCPUs (Intel Xeon).", "melt, quench and vibrations of the glass with PET-MAD, 6 runs (125 atoms): 2,662 to 3,366 s each on 4 vCPUs (AMD EPYC).", "r²SCAN relaxation of the glass in our DFT code, 6 runs (125 atoms): 590 to 1,026 s each on 16 vCPUs (Intel Xeon).", "levels of the glass in our DFT code, once with HSE06 and twice with dielectric-dependent PBE0, 6 runs (125 atoms): 305 to 611 s each on 16 vCPUs (Intel Xeon).", "melt and quench of the insulator on the channel with PET-MAD, 10 runs (300 atoms): 1,285 to 2,053 s each on 16 vCPUs (AMD EPYC).", "r²SCAN relaxation of the stack in our DFT code, 10 runs (396 atoms): 357 to 697 s each on 16 vCPUs (Intel Xeon)."]}